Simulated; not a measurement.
{"formula": "BaSrCu2Se2F2", "space_group": "P4mm", "property": "point defect", "of": {"defect": "Sr vacancy"}, "method": {"name": "r²SCAN supercell at one k-point, searched from several starting structures in PBEsol, corrected for its size, and set against HSE06's band edges", "program": "VASP 6.6.1, with our DFT code for the band edges and the permittivity, and pydefect 0.10.1 for the correction"}, "notes": ["Charges from +2 to −2 were calculated, in a supercell of 64 atoms whose images lie 11.7 Å apart. There, at one mean-value k-point, away from Γ, VASP relaxed 13 defect structures with PBEsol, and then, with r²SCAN, the best at each charge that the defect held. A relaxation stops, often at its first step in the second functional, once it is predicted to gain under 4 meV more in the first or 8 meV in the second, and that gain is counted. One that runs out of steps may have up to 50 meV left. The size correction (after Kumagai and Oba) uses a static permittivity of 11.9 to 13.1 by axis.", "The remaining notes are on the crystal's structure and ground state.", "r²SCAN puts Cu's and Ag's filled d levels too high, so such a compound's gap is typically 0.6 to 1.1 eV too narrow, and can close."], "caution": "Some of these results are doubtful; see the notes after them.", "structure": {"cell": {"a": 4.134, "c": 9.022}, "sites": [["Ba", "1a", 0, 0, 0], ["Sr", "1b", 0.5, 0.5, 0.3323], ["Cu", "2c", 0.5, 0, 0.659], ["Se", "1a", 0, 0, 0.501], ["Se", "1b", 0.5, 0.5, 0.8199], ["F", "2c", 0.5, 0, 0.1803]], "relaxed_in": "r²SCAN", "starting_structure": "a calculated one from the Open Quantum Materials Database"}, "values": {"host_band_gap_eV": 2.53, "stable_charges": [-1, -2], "further_charges_may_be_stable": true, "transition_levels": [{"charges": "-1/-2", "above_valence_band_eV": null, "below_conduction_band_eV": null}], "formation_energy_with_fermi_level_at_valence_band_top_eV": {"-1": null, "-2": 2.63}, "formation_energy_with_fermi_level_in_mid_gap_eV": 0.1, "growth_for_these_energies": {"favours_the_defect": "most", "chemical_potentials_from_elements_at_0_K_eV": {"Sr": -4.47}, "in_equilibrium_with": ["the phases into which the crystal would decompose, in its place", "solid BaCuSeF from the Materials Project", "solid SrCuSeF from the Materials Project", "solid Cu₃Se₂ from the Materials Project", "solid SrF₂ from the Materials Project", "solid BaCuSe₂ (structure by analogy)"]}, "opposite_growth": {"chemical_potentials_from_elements_at_0_K_eV": {"Sr": -4.26}, "in_equilibrium_with": ["the phases into which the crystal would decompose, in its place", "elemental Cu", "solid BaCuSeF from the Materials Project", "solid SrF₂ from the Materials Project", "solid BaSe from the Materials Project"], "adds_to_formation_energy_eV": 0.22}}, "ground_state": {"method": "r²SCAN", "program": "our DFT code", "energy_above_hull_meV_per_atom": 6, "magnetic_order": "none"}, "notes_on_the_results": {"notes": ["Aligned by the mean electrostatic potential, HSE06's valence-band top lies 0.63 eV below r²SCAN's, and its conduction-band bottom 0.09 eV above r²SCAN's, whose gap is 1.80 eV with the supercell's settings. Unless it is said below, a deep level stays put while those edges move, so its depth changes by that edge's shift.", "The level (−1/−2) isn't settled: at a charge of −1, no state was found that holds its hole, but with a calculated band mass of 1.2 free-electron masses that would be bound too tightly for a hydrogen-like model. It isn't known whether the defect can turn positive.", "At a charge of −2, its 4 nearest F (at first 2.48 Å away) move about 0.3 Å outwards.", "These energies put the crystal 6 meV per atom above its competing phases of other formulas, which is within the functional's error, so it is taken as level with them, which narrows the chemical potentials' range or fixes them.", "At a charge of 0 at least one starting structure didn't settle, or rearranged the whole cell, and is left out. At a charge of 0 or above, the vacancy's holes can bond the anions around it in many ways. So further starting structures brought those anions together, or moved one towards the empty site. The most promising new structures, if any, were also relaxed in r²SCAN, and count where it finds them clearly lower. A still lower one isn't ruled out.", "These further numbers aren't settled. With a calculated band mass of 1.2 free-electron masses, a hydrogen-like model would bind the hole at a charge of −1 by roughly 0.41 eV, though it doesn't hold for so tight an orbit.", "Whether a charge more positive than −1 is stable isn't known, since that turns on an energy that this method can't give.", "These numbers aren't settled, and are only for information. With the Fermi level at the valence-band top, the formation energy came out at 2.28 eV or less at a charge of 0 and 2.38 eV or less at −1. A bound isn't a run's energy, but that of the next charge with a weakly bound carrier added.", "F₂ is taken as no richer than at 1000 K and 1 bar, and all else is at 0 K. With the Fermi level less than 1.21 eV below the conduction-band bottom its energy is below zero, so it would form until it had pushed the Fermi level back.", "HSE06 often makes so wide a gap too narrow, by a few tenths of an eV or, in the widest, by over 2 eV, so levels may lie further from one edge or both than is given, and one just inside the true gap may be missed. The edges' error also passes into the formation energies of charged states, and of those with a shallow or localised carrier."], "on_the_method": {"known_error": "This sort of defect wasn't checked systematically, but donors' levels deeper than 0.1 eV were 0.4 eV from measured ones on average, and anion vacancies' 0.6 eV; formation energies were 0.5 eV off for Schottky and Frenkel pairs, nearly all in halides, and a like calculation of neutral oxygen vacancies was 0.8 eV off."}}, "run_times": {"this_property": ["Our DFT code, r²SCAN single point (8 atoms, 64 k-points): 7 s on 4 vCPUs (Intel Xeon).", "Our DFT code, HSE06 single point (8 atoms, 64 k-points): 15 s on 16 vCPUs (AMD EPYC).", "Our DFT code, r²SCAN single point with band energies (8 atoms, 128 k-points, bands at 4 k-points): 12 s on 4 vCPUs (Intel Xeon).", "Our DFT code, r²SCAN DFPT Γ-point phonons, permittivity and Born charges with their ground state (8 atoms, 100 k-points, further k-points of its own for the field's response): 36 s on 16 vCPUs (AMD EPYC).", "pydefect, finite-size charge corrections, 6 runs: 1 to 2 s each on 4 vCPUs, summing to 11 s.", "Its runs, timed or not, include those on the perfect crystal, and any on an element, but not those behind its hull of competing phases."]}}